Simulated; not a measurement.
{"formula": "Cu7S4", "space_group": "Pnma", "property": "optical response and colour of a metal", "method": {"name": "r²SCAN", "program": "dft", "known_error": "In our tests on 21 metals, its reflectance near 633 nm missed the measured one by 4 percentage points in the median, but by 19 to 28 in copper, TiN and AuAl₂, and in an earlier test by 38 in VN."}, "notes": ["The spectrum is that of independent particles, without local fields or spin–orbit coupling. The free electrons' damping isn't calculated, but taken as 0.1 eV. The transitions between bands are smeared by 0.1 eV, and their lifetimes, which would smooth peaks and dips, are left out.", "A reflectance is a flat surface's at normal incidence, and the colour is that of its mirror reflection in daylight. They and ε are means over polarisations. The film is free-standing and has that mean ε, and the sunlight is AM1.5G. The sphere is far smaller than the wavelength, and a value for a range is a mean over photon energy.", "r²SCAN puts the filled d bands of Cu too high, so any transitions from them begin too low, in a true metal by some tenths of an eV.", "The lowest plasmon is taken as the first energy at which ε₁ rises through zero with an ε₂ under 2, or under 5 if that zero is sharp. The strongest peak of energy loss can lie far higher. Over 8 eV ε₁ often grazes zero, so the plasmon can be many eV wide, and another zero could have counted. Its energy hasn't been tested against measurement."], "structure": {"cell": {"a": 7.829, "b": 7.911, "c": 10.788}, "sites": [["Cu", "4c", 0.0145, 0.25, 0.0904], ["Cu", "4c", 0.0134, 0.25, 0.3434], ["Cu", "4c", 0.4211, 0.25, 0.8267], ["Cu", "8d", 0.1598, 0.0199, 0.9393], ["Cu", "8d", 0.2245, 0.089, 0.662], ["S", "4c", 0.2368, 0.25, 0.4845], ["S", "4c", 0.2886, 0.25, 0.0134], ["S", "8d", 0.0077, 0.0019, 0.2321]], "relaxed_in": "r²SCAN", "starting_structure": "a measured one from the Crystallography Open Database"}, "values": {"unscreened_plasma_energy_of_free_electrons_eV": 1.84, "least_unscreened_plasma_energy_over_polarisations_eV": 1.09, "polarisation_of_plasmon_and_onset": "along b", "lowest_plasmon_eV": 18.72, "interband_onset_eV": null, "reflectance_percent": {"450 nm": 35, "550 nm": 30, "633 nm": 27, "650 nm": 26}, "permittivity_at_633_nm": {"ε1": 9.7, "ε2": 1.8}, "interband_ε2": {"0.5 eV": 13, "0.75 eV": 6.1, "1 eV": 4.2, "1.25 eV": 3.2, "1.5 eV": 1.6, "2 eV": 2.0, "3 eV": 9.8, "5 eV": 7.3}, "colour_CIELAB": {"L*": 61, "a*": 0, "b*": -6, "C*": 6}, "sunlight_absorbed_by_an_opaque_piece_percent": 71, "daylight_through_a_10_nm_film_percent": 58, "width_of_hyperbolic_range_eV": 0.0, "absorption_of_a_small_sphere_in_water_um2_per_um3": {"400 to 700 nm": 5.6, "700 to 1350 nm": 6.7}, "mean_interband_ε2_from_800_to_2500_nm": 4.6}, "ground_state": {"method": "r²SCAN", "program": "dft", "energy_above_hull_meV_per_atom": 6, "magnetic_order": "none"}, "notes_on_the_results": {"notes": ["The free electrons' plasma energy is 1.84 eV (1.4 along a, 2.7 along b and 1.1 along c). The plasmon is given for light polarised along b, where the crystal conducts best. That polarisation's ε₁ first rises through zero at 1.16 eV, but with an ε₂ of 3.2 that is too damped to count as a plasmon. With such a loss a zero counts only if its width is under a fifth of its energy, and this one's width is 0.38 eV. The lowest zero that is sharp, or has little loss, is the plasmon at 18.72 eV.", "Up to 8 eV, the mean ε₂ of the transitions between bands has a local peak of 11 at 3.2 eV. For light polarised along b, the ε₂ of the transitions between bands is already over 1 at 0.3 eV, the lowest energy that is looked at, so no onset is given. But it falls under 1 higher up. Counting only energies below 5 eV, it stays there longest from 1.51 eV, and that stretch ends at 1.80 eV. A clear window, in which it stays under 1 just above the plasmon, is looked for only where the plasmon lies under 5 eV.", "At 633 nm, depending on the polarisation, it reflects 25% along a, 29% along b and 26% along c, a contrast of 3 points by the unrounded values.", "Between 0.5 and 5 eV, a small sphere of it in water absorbs with its most prominent peak at 1.02 eV, where its cross-section for each volume is 12 μm² per μm³ and ε is −2.4 + 5.0i for the polarisation that absorbs most. By 5 eV that cross-section has risen further, to 45. The sphere's plasmon needs ε₁ near −3.5 and a small ε₂.", "From 0.76 eV to 1.16 eV, ε₁ is negative for one polarisation and positive for another, and that is the widest of several such stretches. But to count as hyperbolic it has to be larger in size than ε₂ in both, and no such range is 0.05 eV wide. Within that stretch it comes nearest at 0.99 eV, where ε is 2.1 + 4.2i along a, −2.8 + 5.4i along b and 2.4 + 4.3i along c.", "The remaining notes are on the crystal's structure and ground state.", "The ground state's Fermi level lies about 0.4 eV below a gap of about 0.8 eV, with 4 holes between them for every 44 atoms."]}, "run_times": {"this_property": ["r²SCAN single point with independent-particle optics (44 atoms, 96 k-points, 48-point k-mesh for the optics, 517 bands, k·p interpolation between the k-points): 2.7 min on 16 vCPUs (AMD EPYC)."]}}